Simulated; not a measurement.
{"title": "On bare wurtzite ZnO(10-10), one Zn atom takes 2 Cl and then 2 CH₃CN", "sort": "ligand addition", "process": "A model of a step in thermal atomic layer etching. Materials and reagents are varied systematically, so this pair needn't be a known or workable etch.", "surface": "bare wurtzite ZnO(10-10). The reacting atom is one of the top Zn atoms, chosen for its low coordination. It starts with 3 O as neighbours.", "notation": "Each energy is that of its equation's right side less the left, so it's negative where energy is released. What isn't in square brackets is a gas.", "series": [{"series": "On oxides, a metal atom takes 2 Cl and then 2 CH₃CN", "what_changes": "the surface", "here": "bare wurtzite ZnO(10-10)"}, {"series": "On bare wurtzite ZnO(10-10), one Zn atom takes 2 Cl and then 2 of a neutral base", "what_changes": "the ligand", "here": "CH₃CN"}, {"series": "On bare wurtzite ZnO(10-10), one Zn atom takes 2 Cl and then one CH₃CN after another", "what_changes": "their number", "here": 2}], "method": {"slab": "The slab was cut from the bulk crystal, with 4 bilayers, of which the lowest 2 are held. Its back is bare and relaxed. For this record DFT relaxed all but the 64 held atoms of the slab's 128 (Zn₆₄O₆₄), in a periodic cell of 12.23 by 12.23 Å at 116° (1.34 nm²) that is 30 Å high.", "dft": "Plane-wave PAW DFT in our DFT code, with a cutoff of 570 eV (around which the plane waves fade out), the Γ point alone, Gaussian smearing of 0.02 eV and a dipole correction. Each gas is one molecule in a box, at the same cutoff. Structures were converged on r²SCAN+rVV10's own forces, to 0.03 eV/Å unless a doubt says otherwise, by our optimiser, in which a learned potential only chooses the next point. Each energy is then a single point with a search for lower electronic states, magnetic ones included. The values in HSE06-D3(BJ), rev-vdW-DF2, RPBE and ωB97M-V are such single points on r²SCAN+rVV10's structures, and not those methods' own minima or saddles. RPBE has no dispersion term, so can put a state that dispersion binds, as it does a large adsorbed molecule, far too high.", "search": "Each changed surface was searched with the potential PET-MAD-S 1.6, learned from r²SCAN without spin, with D3(BJ) added, in 480 to 768 relaxations from random starts, short hot dynamics, ligands placed anew, hops of anions and hops of protons. Only forms in which every ligand is whole and bonded to the reacting atom, and no other metal atom has moved by over 1.6 Å, were counted. Those counts include a deeper search, from new starts and with more moves of anions, for the surface with 2 Cl and 1 CH₃CN on its Zn atom and 2 H on its O atoms, the surface with 2 Cl and 2 CH₃CN on its Zn atom and 2 H on its O atoms and the surface without its Zn atom and with 2 H in its place. Some of its starts had the Cl and OH where other ligands' searches had put them. The vacancy was also searched without the limit on moves, which gained 0.1 eV at most. More starts were then made from these states' forms and their relatives' (with other ligands, or more or fewer, on this slab or a like one), and most were first relaxed and ranked with a second learned potential. Such a start led DFT to the given form of [the surface with 2 Cl and 2 CH₃CN on its Zn atom and 2 H on its O atoms]. This record's counts and times leave out that ranking, and the starts that weren't kept. Molecules' shapes and spins were searched with the learned potential OrbMol-v2. DFT relaxed the lowest one or few of each, and its own lowest is given. A lower form may exist.", "crystal": "The bulk crystal is ZnO in the space group P6_3mc, relaxed in r²SCAN+rVV10, with a 7×7×4 mesh of k-points."}, "known_errors": ["This sort of step hasn't been checked against measurements on surfaces.", "A search with twice the effort and another seed led DFT to a form of one of the changed surfaces over 0.1 eV lower in 11 of 46 repeated cases (by up to 1.33 eV). Those repeats were made without any deeper search. On halides, slabs with 1.5 to 2.1 times the atoms changed 12 cases' energies by 0.076 eV on average (2.1% of their mean size), and by at most 0.22. VASP, on the same structures and where it found the same total moments, changed 26 cases' energies by 0.035 eV on average (1.3% of their mean size), and by at most 0.18. A finer k-mesh changed 24 cases' energies by 0.007 eV on average (0.2% of their mean size), and by at most 0.08.", "With two or more ligands on the atom, one search alone can miss a far lower form. ", "Molecules and crystals passed our check of the changes between like cases, against measured or tabulated enthalpies, which include the vibrations that these energies lack. r²SCAN+rVV10's mean errors, with their shares of the enthalpies' mean size, were 0.17 eV (5%) for 19 sublimations of halides, 0.10 eV (9%) for 13 gaseous dimers and adducts, 0.31 eV (33%) for 9 gas reactions that each exchange two to four F for Cl (half of it from InF₃ alone) and 0.33 eV (35%) for 4 reactions that form gaseous acetylacetonates. In the first two groups its values mostly lie above the enthalpies. On r²SCAN+rVV10's structures the four shares were 4, 8, 50 and 52% in HSE06-D3(BJ); 11, 10, 39 and 46% in rev-vdW-DF2; 43, 42, 41 and 53% in RPBE; 4, 5, 35 and 24% in ωB97M-V.", "Energies are electronic ones, extrapolated to no smearing, with no zero-point, thermal or entropy terms and no spin–orbit coupling. They hold for this slab and coverage, and the slab's size wasn't varied for this case.", "These are differences between minima. No barrier was calculated, nor any decomposition of the ligands, and each gas is the one written molecule, though some would condense or form larger ones."], "values": [{"quantity": "energy to take up the last ligand", "definition": "[the surface with 2 Cl and 1 CH₃CN on its Zn atom and 2 H on its O atoms] + CH₃CN → [the surface with 2 Cl and 2 CH₃CN on its Zn atom and 2 H on its O atoms]", "eV": {"r²SCAN+rVV10": -0.8, "HSE06-D3(BJ)": -0.76, "rev-vdW-DF2": -0.67, "RPBE": -0.1, "ωB97M-V": -0.75}, "agreement": "The 4 methods with dispersion agree on the sign, and span 0.13 eV, or 16% of r²SCAN+rVV10's value. RPBE, without dispersion, has the same sign as r²SCAN+rVV10."}, {"quantity": "energy for the atom to leave with its ligands", "definition": "[the surface with 2 Cl and 2 CH₃CN on its Zn atom and 2 H on its O atoms] → [the surface without its Zn atom and with 2 H in its place] + ZnCl₂(CH₃CN)₂", "eV": {"r²SCAN+rVV10": 3.48, "HSE06-D3(BJ)": 3.54, "rev-vdW-DF2": 3.01, "RPBE": 1.41, "ωB97M-V": 3.47}, "agreement": "The 4 methods with dispersion agree on the sign, and span 0.53 eV, or 15% of r²SCAN+rVV10's value. RPBE, without dispersion, has the same sign as r²SCAN+rVV10."}, {"quantity": "energy of the whole removal from this site", "definition": "[the starting surface] + 2 HCl + 2 CH₃CN → [the surface without its Zn atom and with 2 H in its place] + ZnCl₂(CH₃CN)₂", "eV": {"r²SCAN+rVV10": -2.37, "HSE06-D3(BJ)": -2.3, "rev-vdW-DF2": -2.2, "RPBE": -2.17, "ωB97M-V": -2.34}, "agreement": "The 4 methods with dispersion agree on the sign, and span 0.17 eV, or 7% of r²SCAN+rVV10's value. RPBE, without dispersion, has the same sign as r²SCAN+rVV10."}, {"quantity": "energy of the whole removal from the bulk crystal", "definition": "[one Zn atom's share of the bulk crystal] + 2 HCl + 2 CH₃CN → ZnCl₂(CH₃CN)₂ + H₂O", "eV": {"r²SCAN+rVV10": -1.12, "HSE06-D3(BJ)": -1.14, "rev-vdW-DF2": -1.1, "RPBE": -1.41, "ωB97M-V": -1.08}, "agreement": "The 4 methods with dispersion agree on the sign, and span 0.06 eV, or 5% of r²SCAN+rVV10's value. RPBE, without dispersion, has the same sign as r²SCAN+rVV10."}], "notes": ["In the search for the surface with 2 Cl and 1 CH₃CN on its Zn atom and 2 H on its O atoms, the learned potential met a form 0.46 eV below its own lowest, in which a ligand was no longer bonded to the reacting atom, and which DFT didn't calculate. That form was passed over, so the state may be metastable.", "With 2 Cl and 1 CH₃CN, the Zn atom has moved 7.0 Å from its site, and is already partly removed.", "In the search for the surface with 2 Cl and 2 CH₃CN on its Zn atom and 2 H on its O atoms, the learned potential met a form 0.34 eV below the given one, in which a ligand was no longer bonded to the reacting atom, and which DFT didn't calculate. That form was passed over, so the state may be metastable.", "With 2 Cl and 2 CH₃CN, the Zn atom has moved 7.2 Å from its site, and is already partly removed."], "states": {"about": "All of these are r²SCAN+rVV10's, unless a key names another method. An atom's number is its place in the cell, and a bonded neighbour is any atom within about 1.3 times the sum of the covalent radii. A slab's gap and edges are those of the whole thin slab at its k-points, surface states and underside included, so they aren't the material's own. Where a molecule has no bound empty level, its LUMO is a state of its box. The dipole is the whole cell's, and is positive where its positive end is on top. Numbers differ from state to state. Positions are those of the reacting atom, its ligands and their bonded neighbours, or of the atoms around a vacancy, with the vacuum along +z.", "each": [{"state": "the starting surface", "formula": "Zn₆₄O₆₄", "bonded_neighbours_Å": {"Zn115": "O123 1.84, O107 1.91, O110 1.91"}, "bonds_that_tie_it_to_the_surface_Å": {"Zn115": [1.84, 1.91, 1.91]}, "bader_charges_e": {"Zn115": 1.25}, "gap_eV": {"r²SCAN+rVV10": 1.26, "HSE06-D3(BJ)": 2.55}, "band_edges_from_the_vacuum_eV": {"r²SCAN+rVV10": {"highest_filled": -5.91, "lowest_empty": -4.65}, "HSE06-D3(BJ)": {"highest_filled": -6.72, "lowest_empty": -4.17}}, "dipole_e_Å": -0.02}, {"state": "the surface with 2 Cl and 1 CH₃CN on its Zn atom and 2 H on its O atoms", "formula": "Zn₆₄C₂H₅NO₆₄Cl₂", "other_starts_relaxed_by_dft_lie_higher_by_eV": [0.02, 0.2, 0.23, 0.3, 0.4, 0.51], "bonded_neighbours_Å": {"Zn115": "O125 1.92, N133 2.00, Cl132 2.29, Cl130 2.29", "H129": "O123 0.97", "H131": "O128 0.96"}, "bonds_that_tie_it_to_the_surface_Å": {"Zn115": [1.92]}, "ligands'_bonds_to_metal_atoms_Å": ["Cl: Cl130–Zn115 2.29, Cl130–Zn120 2.34", "Cl: Cl132–Zn115 2.29, Cl132–Zn117 2.37", "CH₃CN: N133–Zn115 2.00"], "rise_from_its_starting_place_Å": 2.19, "bader_charges_e": {"Zn115": 1.27, "Cl130": -0.63, "Cl132": -0.63, "N133": -1.39, "sum over the ligands": -1.19}, "gap_eV": {"r²SCAN+rVV10": 1.3, "HSE06-D3(BJ)": 2.59}, "dipole_e_Å": 0.52}, {"state": "the surface with 2 Cl and 2 CH₃CN on its Zn atom and 2 H on its O atoms", "formula": "Zn₆₄C₄H₈N₂O₆₄Cl₂", "other_starts_relaxed_by_dft_lie_higher_by_eV": [0.25, 0.25, 0.26, 0.3], "bonded_neighbours_Å": {"Zn115": "O125 1.94, N133 2.01, N139 2.01, Cl132 2.50, Cl131 2.53", "H129": "O123 0.98", "H130": "O128 0.96"}, "bonds_that_tie_it_to_the_surface_Å": {"Zn115": [1.94]}, "ligands'_bonds_to_metal_atoms_Å": ["Cl: Cl131–Zn115 2.53, Cl131–Zn120 2.25", "Cl: Cl132–Zn115 2.50, Cl132–Zn117 2.27", "CH₃CN: N133–Zn115 2.01", "CH₃CN: N139–Zn115 2.01"], "rise_from_its_starting_place_Å": 2.36, "bader_charges_e": {"Zn115": 1.34, "Cl131": -0.67, "Cl132": -0.66, "N133": -1.37, "N139": -1.37, "sum over the ligands": -1.21}, "gap_eV": {"r²SCAN+rVV10": 1.3, "HSE06-D3(BJ)": 2.6}, "band_edges_from_the_vacuum_eV": {"r²SCAN+rVV10": {"highest_filled": -4.85, "lowest_empty": -3.55}, "HSE06-D3(BJ)": {"highest_filled": -5.68, "lowest_empty": -3.08}}, "dipole_e_Å": 0.78}, {"state": "CH₃CN", "formula": "C₂H₃N", "bader_charges_e": {"N1": -1.26}}, {"state": "the surface without its Zn atom and with 2 H in its place", "formula": "Zn₆₃H₂O₆₄", "other_starts_relaxed_by_dft_lie_higher_by_eV": [0.09, 0.2], "bonded_neighbours_Å": {"H128": "O122 0.96", "H129": "O110 0.98", "O107": "Zn115 1.88, Zn104 1.93, Zn83 1.93", "O110": "H129 0.98, Zn117 1.96, Zn103 2.04, Zn86 2.06", "O122": "H128 0.96, Zn102 1.93, Zn99 1.94"}, "gap_eV": {"r²SCAN+rVV10": 1.29, "HSE06-D3(BJ)": 2.58}, "dipole_e_Å": 0.09}, {"state": "ZnCl₂(CH₃CN)₂", "formula": "ZnC₄H₆N₂Cl₂", "bonded_neighbours_Å": {"Zn1": "N4 2.09, N10 2.09, Cl3 2.16, Cl2 2.16"}, "bader_charges_e": {"Zn1": 1.23, "Cl2": -0.68, "Cl3": -0.68, "N4": -1.33, "N10": -1.33}, "homo_lumo_gap_eV": {"r²SCAN+rVV10": 4.67, "HSE06-D3(BJ)": 5.71}}, {"state": "HCl", "formula": "HCl", "bonded_neighbours_Å": {"H1": "Cl2 1.28"}, "bader_charges_e": {"H1": 0.29, "Cl2": -0.29}}, {"state": "H₂O", "formula": "H₂O", "bonded_neighbours_Å": {"H1": "O2 0.96"}, "bader_charges_e": {"H1": 0.57, "O2": -1.14}}]}, "run_times": ["r²SCAN+rVV10 relaxation in our DFT code, with the learned potential PET-MAD choosing the steps, 19 runs (128 to 144 atoms): 30 to 267 s each on 16 vCPUs (AMD EPYC, AMD EPYC 9755, Intel Xeon).", "r²SCAN+rVV10 single point in our DFT code, with a search for lower electronic states, 19 runs (128 to 144 atoms): 63 to 398 s each on 16 vCPUs (AMD EPYC, AMD EPYC 9755, Intel Xeon, Intel Xeon Platinum 8375C).", "search for low forms with the learned potential PET-MAD and D3(BJ), 22 runs (129 to 156 atoms): 736 to 4,047 s each on 16 vCPUs (AMD EPYC, Intel Xeon).", "search for low forms with the learned potential PET-MAD and D3(BJ), 3 runs (128 to 129 atoms): 1,437 to 2,413 s each on 32 vCPUs (AMD EPYC).", "rev-vdW-DF2 single point in our DFT code, with a search for lower electronic states, 5 runs (128 to 144 atoms): 40 to 797 s each on 16 vCPUs (AMD EPYC, AMD EPYC 9755, Intel Xeon).", "RPBE single point in our DFT code, with a search for lower electronic states, 5 runs (128 to 144 atoms): 31 to 104 s each on 16 vCPUs (AMD EPYC, AMD EPYC 9755).", "HSE06-D3(BJ) single point in our DFT code, with a search for lower electronic states, 2 runs (128 to 129 atoms): 13 to 17 s each on one H200.", "ωB97M-V single point in our DFT code, with a search for lower electronic states, 2 runs (128 to 144 atoms): 30 to 40 s each on one H100.", "HSE06-D3(BJ) single point in our DFT code, with a search for lower electronic states (138 atoms): 1,222 s on 16 vCPUs (Intel Xeon).", "ωB97M-V single point in our DFT code, with a search for lower electronic states (138 atoms): 1,182 s on 16 vCPUs (AMD EPYC).", "HSE06-D3(BJ) single point in our DFT code, with a search for lower electronic states, 2 runs (129 to 144 atoms): 26 s each on one H100.", "search for a molecule's low forms with the learned potential OrbMol-v2, 4 runs (2 to 15 atoms): 8 to 45 s each on 8 vCPUs (AMD EPYC).", "r²SCAN+rVV10 relaxation of a molecule in our DFT code, with the learned potential OrbMol-v2 choosing the steps, 4 runs (2 to 15 atoms): 13 to 51 s each on 16 vCPUs (AMD EPYC).", "r²SCAN+rVV10 single point of a molecule in our DFT code, with a search for lower electronic states, 3 runs (2 to 6 atoms): 32 to 62 s each on 8 vCPUs (AMD EPYC, Intel Xeon).", "rev-vdW-DF2 single point of a molecule in our DFT code, with a search for lower electronic states, 3 runs (2 to 6 atoms): 18 to 24 s each on 8 vCPUs (AMD EPYC).", "RPBE single point of a molecule in our DFT code, with a search for lower electronic states, 3 runs (2 to 6 atoms): 9 to 12 s each on 8 vCPUs (AMD EPYC).", "HSE06-D3(BJ) single point of a molecule in our DFT code, with a search for lower electronic states, 3 runs (2 to 6 atoms): 17 to 26 s each on 8 vCPUs (AMD EPYC).", "a run of our DFT code that needed more memory (6 atoms): 226 s on 8 vCPUs (Intel Xeon).", "ωB97M-V single point of a molecule in our DFT code, with a search for lower electronic states, 2 runs (6 to 15 atoms): 77 to 385 s each on 16 vCPUs (AMD EPYC, Intel Xeon).", "ωB97M-V single point in our DFT code, with a search for lower electronic states, 2 runs (129 atoms): 30 to 35 s each on one H200.", "r²SCAN+rVV10 single point of a molecule in our DFT code, with a search for lower electronic states (15 atoms): 166 s on 16 vCPUs (Intel Xeon).", "rev-vdW-DF2 single point of a molecule in our DFT code, with a search for lower electronic states (15 atoms): 44 s on 16 vCPUs (Intel Xeon).", "RPBE single point of a molecule in our DFT code, with a search for lower electronic states (15 atoms): 37 s on 16 vCPUs (Intel Xeon).", "HSE06-D3(BJ) single point of a molecule in our DFT code, with a search for lower electronic states (15 atoms): 58 s on 16 vCPUs (AMD EPYC).", "ωB97M-V single point of a molecule in our DFT code, with a search for lower electronic states, 2 runs (2 to 3 atoms): 60 to 66 s each on 8 vCPUs (AMD EPYC).", "r²SCAN+rVV10 single point of the bulk crystal in our DFT code, with a search for lower electronic states (4 atoms): 4 s on 16 vCPUs (AMD EPYC).", "rev-vdW-DF2 single point of the bulk crystal in our DFT code, with a search for lower electronic states (4 atoms): 4 s on 16 vCPUs (AMD EPYC).", "RPBE single point of the bulk crystal in our DFT code, with a search for lower electronic states (4 atoms): 4 s on 16 vCPUs (AMD EPYC).", "HSE06-D3(BJ) single point of the bulk crystal in our DFT code, with a search for lower electronic states (4 atoms): 14 s on one H200.", "ωB97M-V single point of the bulk crystal in our DFT code, with a search for lower electronic states (4 atoms): 14 s on one H100."]}